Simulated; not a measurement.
{"formula": "YZr4N6", "space_group": "Cmcm", "property": "relaxed structure and formation energy", "method": {"name": "r²SCAN", "program": "dft", "known_error": "On compounds other than oxides and halides in our tests, it missed measured formation enthalpies by 0.06 eV per atom and volumes by 1.6% on average. Its competing phases and elements may have used any of our builds. Put on one zero, their energies agreed within 0.13 meV per atom in nine of ten, but about one magnetic run in fifty ended in another state."}, "notes": ["A learned potential took the relaxation's first steps, and DFT finished it. No distortion of lower symmetry was looked for, except any that an order of spins or orbitals brings, so the crystal may be unstable against one.", "The hull is built from a list of measured and predicted phases of these elements, in the same method. Most of those were relaxed by a learned potential and then loosely by DFT, which in a few left the potential's cell as it was.", "In our tests the cohesive energies of 22 transition metals missed by 0.4 eV per atom on average, and a compound carries its elements' errors in proportion.", "The states at the Fermi level are averaged over about 0.1 eV.", "A label such as Zr1 counts that element's sites, in the structure's order.", "The formation energy is relative to hcp Y (ferromagnetic in r²SCAN, unlike the real metal; the moments lower that metal by about 40 meV per Y atom), ω-Zr (lower in r²SCAN than its usual form) and N₂ molecules.", "Our list of phases has no other structure of this formula, so none was compared."], "values": {"formation_energy_eV_per_atom": -1.917, "energy_above_hull_meV_per_atom": 0, "cohesive_energy_eV_per_atom": 6.97, "band_gap_eV": 0.0, "states_at_fermi_level_per_eV_per_atom": 0.11, "unenhanced_sommerfeld_coefficient_mJ_per_K2_per_mol_of_atoms": 0.26, "density_g_per_cm3": 6.36, "volume_Å3_per_atom": 12.76, "magnetic_order": "none", "dimensions_of_bonding": 3, "is_polar": false, "nearest_neighbours_Å": {"Zr–N": 2.05, "Y–N": 2.32}, "neighbours": {"Y": "8 N (2 at 2.32, 4 at 2.50 and 2 at 3.04 Å), 2 Y at 3.20 Å and 10 Zr (2 at 3.29, 4 at 3.57 and 4 at 3.67 Å)", "Zr1": "6 N at 2.05 to 2.53 Å, 8 Zr at 3.18 to 3.66 Å and 3 Y (1 at 3.29 and 2 at 3.57 Å) [ZrN₆ octahedron, uneven bonds, angles 80 to 100°]", "Zr2": "6 N (1 at 2.09, 4 at 2.27 and 1 at 2.38 Å), 10 Zr at 3.18 to 3.46 Å and 2 Y at 3.67 Å [ZrN₆ octahedron, uneven bonds, angles 86 to 97°]", "N1": "6 Zr (4 at 2.27 and 2 at 2.53 Å)", "N2": "2 Zr at 2.05 Å (126° apart) and 2 Y at 2.32 Å", "N3": "5 Zr (2 at 2.26, 2 at 2.27 and 1 at 2.38 Å) and 1 Y at 3.04 Å", "N4": "3 Zr (1 at 2.09 and 2 at 2.23 Å) and 2 Y at 2.50 Å"}, "lowest_mixture_of_other_formulas": [{"formula": "YZr3N5", "space_group": "Cmcm", "share_of_atoms": 0.818, "formation_energy_eV_per_atom": -1.882, "structure_is_from": "our own calculations"}, {"formula": "ZrN", "space_group": "P6_3/mmc", "share_of_atoms": 0.182, "formation_energy_eV_per_atom": -1.953, "structure_is_from": "our own calculations"}], "energy_above_that_mixture_meV_per_atom": -22}, "structure": {"cell": {"a": 3.203, "b": 10.714, "c": 16.362}, "sites": [["Y", "4c", 0, 0.1492, 0.25], ["Zr", "8f", 0, 0.1066, 0.6382], ["Zr", "8f", 0, 0.3694, 0.5483], ["N", "4a", 0, 0, 0], ["N", "4c", 0, 0.8064, 0.25], ["N", "8f", 0, 0.2714, 0.082], ["N", "8f", 0, 0.4652, 0.6596]], "relaxed_in": "r²SCAN", "before_relaxation": {"source": "a calculated one from the Alexandria database", "space_group": "Cmcm", "cell": {"a": 3.22, "b": 10.799, "c": 16.484}, "sites": [["Y", "4c", 0, 0.1483, 0.25], ["Zr", "8f", 0, 0.1072, 0.6381], ["Zr", "8f", 0, 0.3694, 0.5487], ["N", "4a", 0, 0, 0], ["N", "4c", 0, 0.8057, 0.25], ["N", "8f", 0, 0.2708, 0.0823], ["N", "8f", 0, 0.4652, 0.6602]]}}, "notes_on_the_results": {"notes": ["Through its 8 N, Y shares faces with 2 Y, edges with 10 Zr, and corners with 6 Zr. Through its 6 N, Zr1 shares edges with 3 Y and 7 Zr, and corners with 2 Y and 4 Zr (Zr–N–Zr 126 to 180°). Through its 6 N, Zr2 shares edges with 2 Y and 10 Zr, and corners with 1 Y and 4 Zr (Zr–N–Zr 169 to 180°).", "The ZrN in the mixture lies 16 meV per atom below a measured form, which is in space group Fm-3m (COD 1538058).", "The relaxed crystal is itself among the listed phases, one from Alexandria.", "No lower state came from starting with parallel spins."]}, "run_times": {"relaxation_and_ground_state": ["The learned potential PET-MAD, first guess at the structure, which DFT may not use (22 atoms): 8 s on 4 vCPUs (AMD EPYC).", "r²SCAN single point (22 atoms, 40 k-points, spin-polarised): 27 s on 4 vCPUs (AMD EPYC).", "r²SCAN single point, 4 runs (22 atoms): from 10 s (225 k-points, light settings) to 14 s (225 k-points, spin-polarised, light settings) on 16 vCPUs (AMD EPYC), summing to 48 s.", "r²SCAN relaxation, 2 runs (22 atoms): 19 s (300 k-points, 5 steps) and 26 s (160 k-points, 6 steps) on 16 vCPUs (AMD EPYC).", "r²SCAN single point with band energies (22 atoms, 160 k-points, bands at 164 k-points): 23 s on 16 vCPUs (AMD EPYC).", "Together these used 33 vCPU-minutes."]}}